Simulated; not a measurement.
{"formula": "La2MoCrC3", "space_group": "Cm", "property": "magnetic moments under pressure", "method": {"name": "r²SCAN, from cells of slightly less and more volume with the shape and atoms relaxed, at 0 K", "program": "dft", "known_error": "In our tests of r²SCAN on three strongly magnetic metals, the net moment's fall with pressure was within 12% of the measured one in two of them, but three times too small in YFe₂, and in 29 crystals whose d ln m/d ln V was 1 or more, another meta-GGA found no magnetic order in half, and typically differed by a factor of two in the rest."}, "notes": ["The remaining notes are on the crystal's structure and ground state.", "r²SCAN puts the magnetic metals Cr, Fe and Co too low in energy beside many of their compounds, so one that has been made can seem unstable, most of all where that element is among its competing phases.", "r²SCAN can give a metal moments that are too large, or that the real one lacks, and can choose the wrong order."], "structure": {"cell": {"a": 12.197, "b": 3.49, "c": 5.971, "beta": 118.66}, "sites": [["La", "2a", 0, 0, 0], ["La", "2a", 0.2003, 0, 0.6163], ["Mo", "2a", 0.434, 0, 0.4819], ["Cr", "2a", 0.7658, 0, 0.115], ["C", "2a", 0.3456, 0, 0.0878], ["C", "2a", 0.6046, 0, 0.8154], ["C", "2a", 0.8464, 0, 0.5087]], "relaxed_in": "r²SCAN", "starting_structure": "a calculated one from the Open Quantum Materials Database"}, "values": {"log_moment_slope_with_log_volume": 3.78, "hydrostatic_bulk_modulus_GPa": 114}, "ground_state": {"method": "r²SCAN", "program": "dft", "energy_above_hull_meV_per_atom": 60, "magnetic_order": "antiferromagnetic"}, "notes_on_the_results": {"notes": ["With 2% less and more volume (steps of 0.02 in ln V), and the shape and atoms relaxed, in the same magnetic order, the pressure changes by +2.40 and −2.16 GPa, which is a bulk modulus of 114 GPa. Each 1% of volume changes a by 0.20%, b by 0.46% and c by 0.36%, and the angles too.", "The integral of the spin density's size, which is 0.36 μB per atom, changes by −7.63% when squeezed and by +7.48% when stretched, so d ln m/d ln V is 3.78."]}, "run_times": {"this_property": ["r²SCAN relaxation in a fixed cell, 9 runs (14 atoms, 392 k-points, spin-polarised): from 35 s (3 steps) to 1.8 min (5 steps) on 16 vCPUs (AMD EPYC), summing to 10 min."]}}